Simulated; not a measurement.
{"formula": "Si3N4", "crystal": "β-Si3N4", "space_group": "P6_3/m", "property": "how much a point defect lowers the lattice thermal conductivity", "of": {"defect": "H on N's site", "site": "2c (0.3333, 0.6667, 0.25)", "charge": -2, "unpaired_electrons": 0, "guest's_distance_from_that_site_in_r²SCAN_Å": 1.25, "masses_amu": {"H": 1.0, "N": 14.0}, "1e20_per_cm3_as_percent_of_the_atoms": 0.1}, "series": ["Defects on N's site in β-Si3N4, at a charge of −2, as scatterers of heat", "H on N's site in β-Si3N4, at each charge, as a scatterer of heat", "H on N's site in different crystals, at a charge of −2, as a scatterer of heat"], "method": {"programs": "VASP 6.6.1 for the forces, phono3py 4.13 for three-phonon scattering and the Boltzmann equation, FourPhonon 1.3 for four-phonon scattering, and our own scripts for the sum over the three lowest branches, isotope scattering (by Tamura's formula), relaxations, force constants and T-matrix", "steps": ["The defect's spin and starting structure were taken from a separate search of ours in VASP, among several structures. By that search's energies in r²SCAN, set against HSE06's band edges, this is its stable charge for Fermi levels from 4.46 to 5.77 eV above the valence-band top, in a gap of 5.77 eV.", "It was relaxed in r²SCAN in supercells of 84 and 210 sites, and from r²SCAN's structure in HSE06 and in PBEsol in 84, each at that method's own lattice constants, in a uniform background charge. Its distances and stretching constants are given for the large supercell in r²SCAN, and for the small one in the other two.", "In each of those, force constants were calculated for the guest and its first neighbours, and for any far-moved or spin-bearing atoms and their neighbours, by moves of ±0.02 Å, with symmetry used for equivalent atoms. In r²SCAN's small supercell that was done for the nearest 23 atoms, out to about the second neighbours, and every method takes the outer ones' part from there. HSE06 and PBEsol take the change from the small supercell to the large one from r²SCAN. Further out, to about 9 Å, the change in the force constants comes from the defect's strain and the pure crystal's third-order constants.", "Each phonon's rate of scattering is the T-matrix's, which holds to all orders for one defect in an endless crystal (after Mingo and others, 2010). It's averaged over the defect's orientations, multiplied by the concentration, and added to the phonon's other rates. A rate that is given for a frequency is a weighted mean over the phonons within about 12% of it, each scaled to it as the fourth power (or within about 20% and as the square, for the pure crystal's). So near a sharp resonance it can be far from the rate at that very frequency. Mass and bonds interfere, so their separate parts don't add up to the whole. A resonance here is a frequency at which one scattering channel's phase shift rises through an odd multiple of π/2, where that channel scatters as strongly as it can. It may be sharp or very broad, and is counted only if the shift goes on by at least 0.1π before it falls back. The shifts are found with the crystal's spectrum smoothed over about 0.2% of its highest frequency, so a resonance that needs a sharper feature of that spectrum, such as a flat band's edge, isn't counted. In 200 tests on coarser grids of frequencies and wavevectors, 96% gave the same result within 3%. In the others the lowest resonance moved by up to 60%, or was found on only one grid.", "The pure crystal was relaxed in each method, at 0 K and with no thermal expansion. HSE06's was relaxed in r²SCAN with the hybrid's change in the forces and stress added, as found in a supercell of 84 atoms.", "Its harmonic force constants come from moving each atom by ±0.02 Å, in r²SCAN in a supercell of 210 atoms. HSE06's and PBEsol's are those, plus the method's own difference from r²SCAN in 84 atoms. Each supercell has one k-point, away from Γ, and a cutoff of 420 eV. The dipoles' long-range part has VASP's Born charges in PBEsol, and the electronic permittivity in r²SCAN from our DFT code. It's multiplied by 1.01 in HSE06 and 0.93 in PBEsol, as fitted to their distant force constants.", "Its third- and fourth-order constants were fitted to the forces in small, randomly shaken supercells, in r²SCAN and in PBEsol. HSE06 has no fit of its own. It takes r²SCAN's, with the third order multiplied by 1.01, the ratio of the two methods' cubic forces in one shaken supercell.", "The conductivity is the lattice's alone, with three-phonon, four-phonon and natural isotope scattering, and is a mean over directions unless one is named. Relaxation times were summed over a mesh of 1,701 wavevectors, except in the three lowest branches, which our own script summed over 6,000 distinct ones that crowd towards Γ. There the three- and four-phonon rates are interpolated, with the three-phonon ones near Γ calculated on meshes two and four times as fine. For longer waves than were calculated, both are taken to fall as the square of the frequency. What the full solution of the Boltzmann equation adds to the relaxation times' result was taken from a mesh of 275 wavevectors, and the tunnelling between branches was added."], "known_error": "This method missed our pass mark against measurements at 300 K. For 11 impurities that give few free carriers, r²SCAN's added thermal resistivity is typically off by a factor of 1.6, either way, where the mark was 1.5. The worst three are off by 2.5 to 3, and the conductivity itself typically by 22%. Of 21 pairs of their samples that differ clearly, 15 are in the right order. A twelfth impurity gave no result. It's much worse for dopants that give free carriers. For five in Si, 3C-SiC and GaN, the measured added resistivity is typically four times r²SCAN's, and can be far more, probably because the carriers' own scattering is left out. So these values aren't those of a crystal with that many free carriers. The change in the force constants is cut off beyond the nearest atoms, in every method alike. Against r²SCAN's own forces for a frozen sound wave, on ten dopants, that put the bonds' part of the scattering off by about 10% in the middle of the acoustic band, and by a typical factor of 1.5 (2.7 at worst) at the lowest frequencies tested, either way. Against published calculations of 12 defects, r²SCAN's added resistivity is within 40% for nine. For three shallow dopants it's about two to four times smaller than theirs, which we haven't explained."}, "results": {"r²SCAN": {"mean_conductivity_at_300_K_without_free_carriers_W_per_m_K": {"pure": 208, "1e17 per cm³": 208, "1e18 per cm³": 205, "1e19 per cm³": 180, "1e20 per cm³": 101, "1e21 per cm³": 38.6}, "defects_per_cm3_that_lower_it_by": {"a tenth": 6.9e+18, "half": 9.3e+19}, "with_1e20_defects_per_cm3": {"fall_at_300_K_percent": 51, "added_thermal_resistivity_at_300_K_m_K_per_kW": 5.1, "conductivity_at_300_K_with_part_of_the_scattering_W_per_m_K": {"the change of mass alone": 195, "the change of the bonds alone": 88.6}, "other_conductivities_W_per_m_K": {"across c, at 300 K": {"pure": 143, "with_defects": 77.2}, "along c, at 300 K": {"pure": 337, "with_defects": 149}, "at 200 K": {"pure": 395, "with_defects": 149}, "at 400 K": {"pure": 137, "with_defects": 78.2}, "at 600 K": {"pure": 80.8, "with_defects": 54.9}, "with boundaries that limit free paths to 20 nm, at 300 K": {"pure": 25.1, "with_defects": 17.3}, "with boundaries that limit free paths to 100 nm, at 300 K": {"pure": 66.8, "with_defects": 34.0}, "with boundaries that limit free paths to 1000 nm, at 300 K": {"pure": 143, "with_defects": 61.6}}, "below_which_half_of_the_heat_is_carried_by_relaxation_times_at_300_K": {"frequency_THz": {"pure": 5.0}, "free_path_nm": {"pure": 260}}, "mean_scattering_rates_of_phonons_at_300_K_per_ns": {"2 THz": {"by_the_defects": 1.2, "by_their_mass_alone": 0.026, "by_their_bonds_alone": 1.4, "in_the_pure_crystal": 5.8}, "3 THz": {"by_the_defects": 7.7, "by_their_mass_alone": 0.17, "by_their_bonds_alone": 14, "in_the_pure_crystal": 13}, "4 THz": {"by_the_defects": 20, "by_their_mass_alone": 0.33, "by_their_bonds_alone": 130, "in_the_pure_crystal": 17}, "6 THz": {"by_the_defects": 120, "by_their_bonds_alone": 110, "in_the_pure_crystal": 37}, "8 THz": {"by_the_defects": 140, "by_their_mass_alone": 9.1, "by_their_bonds_alone": 140, "in_the_pure_crystal": 52}, "12 THz": {"by_the_defects": 150, "by_their_mass_alone": 16, "by_their_bonds_alone": 140, "in_the_pure_crystal": 86}}}, "lowest_resonance": {"frequency_THz": 7.2}, "the_guest's_neighbours": [{"to": "1 Si", "distance_Å": 1.58, "stretching_constant_eV_per_Å2": 6.6}, {"to": "1 Si", "distance_Å": 1.67, "stretching_constant_eV_per_Å2": 1.9}, {"to": "1 N", "distance_Å": 2.16, "stretching_constant_eV_per_Å2": 3.7}, {"to": "1 N", "distance_Å": 2.18, "stretching_constant_eV_per_Å2": 3.3}, {"to": "1 N", "distance_Å": 2.39}, {"to": "1 Si", "distance_Å": 2.46, "stretching_constant_eV_per_Å2": 1.8}], "N's_neighbours_in_the_pure_crystal": [{"to": "3 Si", "distance_Å": 1.73, "stretching_constant_eV_per_Å2": 16.2}], "principal_stiffnesses_against_moving_that_atom_alone_eV_per_Å2": {"H": [2.6, 6.3, 12.5], "N in the pure crystal": [10.6, 39.2, 39.2]}}, "HSE06": {"mean_conductivity_at_300_K_without_free_carriers_W_per_m_K": {"pure": 207, "1e17 per cm³": 207, "1e18 per cm³": 204, "1e19 per cm³": 178, "1e20 per cm³": 98.1, "1e21 per cm³": 37.2}, "defects_per_cm3_that_lower_it_by": {"a tenth": 6.5e+18, "half": 8.6e+19}, "with_1e20_defects_per_cm3": {"fall_at_300_K_percent": 53, "added_thermal_resistivity_at_300_K_m_K_per_kW": 5.4, "conductivity_at_300_K_with_part_of_the_scattering_W_per_m_K": {"the change of mass alone": 194, "the change of the bonds alone": 86.0}, "other_conductivities_W_per_m_K": {"across c, at 300 K": {"pure": 143, "with_defects": 75.1}, "along c, at 300 K": {"pure": 336, "with_defects": 144}, "at 200 K": {"pure": 391, "with_defects": 143}, "at 400 K": {"pure": 137, "with_defects": 76.5}, "at 600 K": {"pure": 81.0, "with_defects": 54.2}, "with boundaries that limit free paths to 20 nm, at 300 K": {"pure": 25.3, "with_defects": 17.4}, "with boundaries that limit free paths to 100 nm, at 300 K": {"pure": 67.2, "with_defects": 33.8}, "with boundaries that limit free paths to 1000 nm, at 300 K": {"pure": 143, "with_defects": 59.9}}, "below_which_half_of_the_heat_is_carried_by_relaxation_times_at_300_K": {"frequency_THz": {"pure": 5.0}, "free_path_nm": {"pure": 260}}, "mean_scattering_rates_of_phonons_at_300_K_per_ns": {"2 THz": {"by_the_defects": 1.3, "by_their_mass_alone": 0.026, "by_their_bonds_alone": 1.7, "in_the_pure_crystal": 6.0}, "3 THz": {"by_the_defects": 8.7, "by_their_mass_alone": 0.17, "by_their_bonds_alone": 22, "in_the_pure_crystal": 13}, "4 THz": {"by_the_defects": 23, "by_their_mass_alone": 0.33, "by_their_bonds_alone": 170, "in_the_pure_crystal": 17}, "6 THz": {"by_the_defects": 130, "by_their_bonds_alone": 110, "in_the_pure_crystal": 37}, "8 THz": {"by_the_defects": 140, "by_their_mass_alone": 9.4, "by_their_bonds_alone": 140, "in_the_pure_crystal": 53}, "12 THz": {"by_the_defects": 150, "by_their_mass_alone": 16, "by_their_bonds_alone": 140, "in_the_pure_crystal": 86}}}, "lowest_resonance": {"frequency_THz": 6.9}, "the_guest's_neighbours": [{"to": "1 Si", "distance_Å": 1.57, "stretching_constant_eV_per_Å2": 7.0}, {"to": "1 Si"}, {"to": "1 N", "distance_Å": 2.15, "stretching_constant_eV_per_Å2": 3.7}, {"to": "1 N", "distance_Å": 2.17, "stretching_constant_eV_per_Å2": 3.4}, {"to": "1 N", "distance_Å": 2.36, "stretching_constant_eV_per_Å2": 1.6}, {"to": "1 Si", "distance_Å": 2.47, "stretching_constant_eV_per_Å2": 1.8}], "N's_neighbours_in_the_pure_crystal": [{"to": "3 Si", "distance_Å": 1.73, "stretching_constant_eV_per_Å2": 16.6}], "principal_stiffnesses_against_moving_that_atom_alone_eV_per_Å2": {"H": [2.5, 6.0, 12.6], "N in the pure crystal": [10.7, 40.0, 40.0]}}, "PBEsol": {"mean_conductivity_at_300_K_without_free_carriers_W_per_m_K": {"pure": 165, "1e17 per cm³": 165, "1e18 per cm³": 162, "1e19 per cm³": 143, "1e20 per cm³": 80.5, "1e21 per cm³": 30.3}, "defects_per_cm3_that_lower_it_by": {"a tenth": 7.2e+18, "half": 9.4e+19}, "with_1e20_defects_per_cm3": {"fall_at_300_K_percent": 51, "added_thermal_resistivity_at_300_K_m_K_per_kW": 6.4, "conductivity_at_300_K_with_part_of_the_scattering_W_per_m_K": {"the change of mass alone": 155, "the change of the bonds alone": 71.6}, "other_conductivities_W_per_m_K": {"across c, at 300 K": {"pure": 113, "with_defects": 61.2}, "along c, at 300 K": {"pure": 267, "with_defects": 119}, "at 200 K": {"pure": 306, "with_defects": 114}, "at 400 K": {"pure": 110, "with_defects": 63.1}, "at 600 K": {"pure": 65.5, "with_defects": 44.8}, "with boundaries that limit free paths to 20 nm, at 300 K": {"pure": 23.3, "with_defects": 16.2}, "with boundaries that limit free paths to 100 nm, at 300 K": {"pure": 59.0, "with_defects": 30.8}, "with boundaries that limit free paths to 1000 nm, at 300 K": {"pure": 118, "with_defects": 52.2}}, "below_which_half_of_the_heat_is_carried_by_relaxation_times_at_300_K": {"frequency_THz": {"pure": 4.9}, "free_path_nm": {"pure": 210}}, "mean_scattering_rates_of_phonons_at_300_K_per_ns": {"2 THz": {"by_the_defects": 1.9, "by_their_mass_alone": 0.031, "by_their_bonds_alone": 2.4, "in_the_pure_crystal": 7.8}, "3 THz": {"by_the_defects": 11, "by_their_mass_alone": 0.19, "by_their_bonds_alone": 25, "in_the_pure_crystal": 17}, "4 THz": {"by_the_defects": 29, "by_their_mass_alone": 0.36, "by_their_bonds_alone": 160, "in_the_pure_crystal": 21}, "6 THz": {"by_the_defects": 130, "by_their_mass_alone": 2.2, "by_their_bonds_alone": 120, "in_the_pure_crystal": 45}, "8 THz": {"by_the_defects": 130, "by_their_mass_alone": 11, "by_their_bonds_alone": 140, "in_the_pure_crystal": 66}, "12 THz": {"by_the_defects": 150, "by_their_mass_alone": 25, "by_their_bonds_alone": 140, "in_the_pure_crystal": 110}}}, "lowest_resonance": {"frequency_THz": 5.2}, "the_guest's_neighbours": [{"to": "1 Si", "distance_Å": 1.6, "stretching_constant_eV_per_Å2": 6.4}, {"to": "1 Si"}, {"to": "1 N", "distance_Å": 2.17, "stretching_constant_eV_per_Å2": 3.2}, {"to": "1 N", "distance_Å": 2.18, "stretching_constant_eV_per_Å2": 2.9}, {"to": "1 N", "distance_Å": 2.33, "stretching_constant_eV_per_Å2": 1.6}, {"to": "1 Si", "distance_Å": 2.49, "stretching_constant_eV_per_Å2": 1.6}], "N's_neighbours_in_the_pure_crystal": [{"to": "3 Si", "distance_Å": 1.73, "stretching_constant_eV_per_Å2": 16.2}], "principal_stiffnesses_against_moving_that_atom_alone_eV_per_Å2": {"H": [2.6, 5.3, 11.5], "N in the pure crystal": [9.2, 37.8, 37.8]}}}, "structure": {"host": {"cell_in_Å": {"r²SCAN": {"a": 7.605, "c": 2.906}, "HSE06": {"a": 7.598, "c": 2.902}, "PBEsol": {"a": 7.626, "c": 2.911}}, "sites_in_r²SCAN": [["Si", "6h", 0.1754, 0.406, 0.25], ["N", "2c", 0.3333, 0.6667, 0.25], ["N", "6h", 0.3303, 0.299, 0.25]], "starting_structure": "a measured one from the Crystallography Open Database"}, "the_guest's_place_in_r²SCAN_as_fractions_of_the_cell": [0.178, 0.608, 0.008], "nearby_atoms_in_r²SCAN_in_Å_from_the_guest_with_x_along_a_and_y_in_the_plane_of_a_and_b": [["H", 0.0, 0.0, 0.0], ["Si", -0.27, 1.4, 0.67], ["Si", 0.9, -1.27, 0.62], ["N", -1.94, 0.56, 0.75], ["N", 0.03, -2.02, -0.81], ["N", 0.94, 0.36, -2.17], ["Si", 2.17, 0.87, 0.76], ["N", -0.48, 2.42, -0.78], ["Si", -0.43, 1.42, -2.17], ["Si", 0.77, -1.38, -2.2], ["Si", -2.63, -0.06, -0.69], ["N", -0.04, -1.77, 2.09], ["N", -1.84, 0.4, -2.18], ["N", -0.5, 2.41, 2.18], ["Si", -1.44, -2.86, -0.76], ["N", 2.35, -2.31, 0.69]]}, "notes": {"on all the methods": ["These values are for this defect alone, spread at random, with no clusters or precipitates. The higher concentrations may be far more than the crystal can dissolve.", "A charged defect comes with free carriers or with other defects that balance its charge, and their own scattering is left out, as is any heat that carriers conduct. For a shallow dopant, the free carriers can scatter more than the dopant does.", "The charge's pull on the ions is included only within the supercell. In 16 tests in r²SCAN, carrying it on to 11 Å by Coulomb's law typically raised the added resistivity by about 10% (from −4 to +21%), so it's probably a little low here, unless other charges screen that pull. The rates at the lowest frequencies typically rose by half, and at most nearly threefold, while some others fell. In 56 more tests it moved the lowest resonance by over 10% in about a tenth, and at most by a factor of two.", "In r²SCAN the guest has moved 1.2 Å off the site of the N that it replaces, so it isn't a plain substitution, and is more like an interstitial beside a vacancy.", "Spin–orbit coupling is left out.", "In r²SCAN, the added resistivity at 1e20 per cm³ changes by 1.1% without the finest mesh of wavevectors, by relaxation times, and by 4% if the second neighbours' own force constants come from the strain alone.", "Our conductivity of pure β-Si3N4 is about twice the measured one in r²SCAN and HSE06, and 1.5 times in PBEsol. Li and others (1999) found 69 W/(m K) across c and 180 along it, in single grains of a ceramic, and Tatsumi, Togo and Tanaka (arXiv:1612.08480), who quote that, calculated nearly the same. We haven't explained the gap, though fresh force constants in PBEsol gave our own value again within 5%. So our conductivities, and the shares by which defects lower them, may be much too high.", "The pure crystal's own force constants and scattering rates were calculated once beforehand, in 600 core-hours, which the runs below leave out.", "VASP prints its BRMIX warning once in a charged cell's first, rough run, since that starts from neutral atoms' density. That one is harmless."], "on HSE06": ["The guest is held so loosely that it would move by 0.15 Å (root mean square) along its softest direction at 300 K, against 0.07 Å in the pure crystal. Harmonic force constants describe that poorly, so these values are rough."], "on PBEsol": ["The guest is held so loosely that it would move by 0.15 Å (root mean square) along its softest direction at 300 K, against 0.07 Å in the pure crystal. Harmonic force constants describe that poorly, so these values are rough."]}, "run_times": ["r²SCAN relaxation in VASP (84 atoms): 579 s on 16 vCPUs (AMD EPYC).", "r²SCAN force constants in VASP, 4 runs (84 atoms): 563 to 1,667 s each on 16 vCPUs (AMD EPYC).", "the change in the force constants, and the supercell's stability, 4 runs: 1 to 2 s each on 4 vCPUs (AMD EPYC, Intel Xeon).", "r²SCAN relaxation in VASP (210 atoms): 1,390 s on 32 vCPUs (AMD EPYC).", "r²SCAN force constants in VASP, 9 runs (210 atoms): 951 to 2,528 s each on 32 vCPUs (AMD EPYC, Intel Xeon).", "the T-matrix, and the Boltzmann equation in phono3py, 3 runs: 169 to 184 s each on 16 vCPUs (AMD EPYC, Intel Xeon).", "the scattering's phase shifts, for any resonances, 3 runs: 76 to 123 s each on 16 vCPUs (AMD EPYC).", "HSE06 relaxation in VASP (84 atoms): 754 s on 16 vCPUs (Intel Xeon).", "HSE06 force constants in VASP, 5 runs (84 atoms): 1,216 to 1,929 s each on 16 vCPUs (AMD EPYC, Intel Xeon).", "PBEsol relaxation in VASP (84 atoms): 158 s on 16 vCPUs (AMD EPYC).", "PBEsol force constants in VASP (84 atoms): 1,528 s on 16 vCPUs (Intel Xeon)."]}